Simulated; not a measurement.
{"formula": "Cs2B6H6", "space_group": "Fm-3m", "property": "lattice thermal conductivity", "of": {"temperature_K": 600}, "method": {"name": "the phonons' Boltzmann equation with three-phonon, four-phonon and isotope scattering, and wave-like tunnelling between branches, on forces from r²SCAN", "program": "The DFT code, phono3py 4.13 and FourPhonon 1.3, with our own scripts for the force constants", "known_error": "In our tests near 300 K, some in PBEsol, crystals that were too anharmonic for this method or had imaginary modes came out at 0.3 to 4 times the measured value."}, "notes": ["Wavevectors q are in the reciprocal axes of the conventional cell.", "The remaining notes are on the crystal's structure and ground state.", "The gap in r²SCAN is typically 20 to 30% too narrow, by our tests."], "caution": "Some of these results are doubtful; see the notes after them.", "values": {"conductivity_W_per_m_K": null}, "structure": {"cell": {"a": 9.575}, "sites": [["Cs", "8c", 0.25, 0.25, 0.25], ["B", "24e", 0.1273, 0, 0], ["H", "24e", 0.2531, 0, 0]], "relaxed_in": "r²SCAN", "starting_structure": "a measured one from the Crystallography Open Database"}, "ground_state": {"method": "r²SCAN", "program": "dft", "energy_above_hull_meV_per_atom": 28, "magnetic_order": "none"}, "notes_on_the_results": {"notes": ["The conductivity isn't settled, since the calculation gives its phonons a mean width of 60.4% of their frequencies, counting none as over 100%, which is too wide for the method, whose limit is 8%. That width may be the method's error, since the crystal has stiff bonds, with phonons up to 2549 cm⁻¹, and where such bonds swing, as in a molecular ion, this method can overstate four-phonon scattering. Without four-phonon scattering, whose calculated rates are unsure once they are so high, the mean width would be 3.2%. The fitted force constants give no imaginary phonon.", "The solution itself came to 2.59 W/(m K), as a mean over directions. That and the figures below may be far off, and count as no values. In our tests, crystals that were too anharmonic mostly came out at 0.4 to 0.9 times their measured conductivities, but CuI at 4 times. The force constants were fitted to the forces in 44 randomly displaced supercells, with Born charges found by perturbation theory with r²SCAN.", "The heat capacity is 1.90 MJ/(m³ K). In displacements as large as classical thermal motion's, the cubic forces are 25% of the harmonic ones. The strongest bonds set that figure, which says little of a loosely held atom. Over all the modes, most of which carry little heat, the phonons' widths are on average 60.4% of their frequencies, and would be 3.2% without four-phonon scattering. Four-phonon collisions make 46% of the scattering of those that carry the heat.", "Half of the heat is carried by phonons below 30 cm⁻¹, and nine tenths below 45, in a spectrum that reaches 2549 and whose widest gap runs from 1072 to 2500. Half is carried by free paths of over 15 nm, in modes that hold 0.79% of the heat capacity. Half is carried by phonons that are faster than 1.4 km/s, and half by those that live longer than 9.1 ps. These medians follow whichever modes still carry the heat, so more scattering can raise them.", "By frequency, 12% of the heat is carried below 10 cm⁻¹, and from there, in steps of 5 cm⁻¹, the shares are 8, 13, 11, 6, 17, 15, 10 and 3%, with 4% above 50. By branch, counted from the lowest at each wavevector, the first 6 carry 38, 29, 29, 0, 1 and 2%, and the other 36 together 1%.", "These are the 8 modes with the largest shares of the heat on this mesh of 729 wavevectors, each with its number of equivalent wavevectors, its frequency, speed and lifetime, and their joint share: branch 3 at q = (1/3, 1/9, 1/9), ×24, 35 cm⁻¹, 2.5 km/s, 9.7 ps, 6.8%; branch 3 at q = (1/9, 1/9, 1/9), ×8, 19 cm⁻¹, 2.8 km/s, 15 ps, 6.2%; branch 1 at q = (1/9, 1/9, 1/9), ×8, 9 cm⁻¹, 1.4 km/s, 68 ps, 6.0%; branch 2 at q = (1/9, 1/9, 1/9), ×8, 9 cm⁻¹, 1.4 km/s, 68 ps, 6.0%; branch 3 at q = (2/9, 0, 0), ×6, 21 cm⁻¹, 2.7 km/s, 21 ps, 5.6%; branch 1 at q = (2/9, 2/9, 0), ×12, 14 cm⁻¹, 1.3 km/s, 47 ps, 4.6%; branch 3 at q = (2/9, 2/9, 0), ×12, 30 cm⁻¹, 2.5 km/s, 8.6 ps, 3.2%; branch 1 at q = (1/3, 1/3, 1/9), ×24, 22 cm⁻¹, 1.2 km/s, 18 ps, 2.6%. The modes nearest Γ also stand for the longer waves that the mesh misses, so their shares, and those of the lowest frequencies, depend on the mesh. The four-phonon rates are sampled at random, so the lifetime and share of a mode that is scattered mostly that way can be far off.", "It would be 49% higher without four-phonon scattering, the same with one isotope of each element, and the same by relaxation times, which treat every collision as resisting the flow. Tunnelling between modes gives 71% of it, or 1.8 W/(m K), which is left out of the shares of the heat above. Our own correction for the longest sound waves, which phono3py's mesh samples poorly, gives 4% of the conductivity. In grains of 100 nm, whose walls scatter every phonon, it is 2.43 W/(m K), or 94% as much. That includes 1.8 W/(m K) of tunnelling, which was calculated again with the walls' scattering added to the modes' widths. Of the heat in those grains, tunnelling aside, half is carried below 34 cm⁻¹ and nine tenths below 45, and the lowest three branches carry 95%. Tunnelling isn't calculated again for the mean values without four-phonon scattering and with one isotope of each element, but is held at 1.8 W/(m K).", "By the fitted force constants, the lowest optical mode at Γ is 58 cm⁻¹, with 100% of its kinetic energy on Cs; and the lowest mode of the waves that double the cell, at L, is 31 cm⁻¹, moving the atoms mostly across the wavevector, with 82% of its kinetic energy on Cs and 17% on B. Under 40 cm⁻¹ the fit can be off by tens of cm⁻¹, and can hide a weak instability. A mode can be low because its atoms are heavy, so these shares needn't show which atom is held most loosely.", "At 600 K its phonons are strongly damped. Heat then also shifts their frequencies, which is left out, and can change the value by a third or more. The widths and the four-phonon share may be too high, and the conductivity too low, since the crystal has stiff bonds, with phonons up to 2549 cm⁻¹, and where such bonds swing, as in a molecular ion, this method can overstate four-phonon scattering. Hydrogen's zero-point motion is large, and its effect on the force constants is left out. In our test, r²SCAN gave LiH 1.5 times its measured conductivity, and NaH 3 times a pressed pellet's.", "A separate calculation of its harmonic spectrum, by frozen waves, found no imaginary mode at its own wavevectors."]}, "run_times": {"this_property": ["Drawing of randomly displaced supercells: 1 s on 4 vCPUs (AMD EPYC).", "r²SCAN single point, 44 runs: from 6 s (42 atoms, 12 k-points) to 13 s (42 atoms, 32 k-points) on 16 vCPUs (AMD EPYC), summing to 6.2 min.", "r²SCAN single point, 4 runs (42 atoms, 9 k-points): 12 to 13 s each on 4 vCPUs (AMD EPYC), summing to 49 s.", "r²SCAN DFPT permittivity and Born charges with their ground state (14 atoms, 4×4×4 k-mesh, further k-points of its own for the field's response): 6 s on 16 vCPUs (AMD EPYC).", "phono3py and FourPhonon, phonon Boltzmann transport with three-phonon scattering and randomly sampled four-phonon processes, after a fit of force constants to given forces (14 atoms, 729 three-phonon q-points): 96 s on 16 vCPUs (AMD EPYC).", "Together these used 2.1 vCPU-hours."]}}